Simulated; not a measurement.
{"formula": "C24H32I6N4Pb", "space_group": "P-1", "property": "orbital make-up of the electronic states", "method": {"name": "r²SCAN+rVV10, with Löwdin's projections of the states", "program": "our DFT code", "known_error": "In our tests on 61 crystals, our DFT code and VASP agreed within 0.05 eV on a centre and 1 point on a share nine times in ten, but another choice of orbitals often changes a share by 10 to 60% of itself, and typically moves a centre by 0.1 eV, or by 0.3 for an early metal's d and 0.7 for a metal's p."}, "notes": ["Our DFT code projects the states on free atoms' orbitals, made orthogonal by Löwdin's method, and our own script averages over energy, so counts and shares are approximate.", "A shell's centre is the mean energy of the middle 80% of its filled states, over all its element's atoms, and its marks are the means around their 10% and 90% points. Its count includes its share of the bonds, so a formally empty shell has one too.", "Energies are from the valence-band top, and states are counted down to −12 eV, or −17 for Pb 6s. A shell may have gaps between its marks, so its centre is a mean and needn't be a level. Weight in a distant band can pull a mark far out, and the centre too.", "The shares of the highest filled and the lowest empty state are means over any states that are degenerate with them. Those within 0.3 eV can differ, since a flatter band nearby can outweigh that state.", "The rest of the states lies in shells that aren't named, such as most elements' outer s, or in no orbital, as between the atoms.", "These states are calculated without spin–orbit coupling, which would split I 5p and Pb 6p.", "The remaining notes are on the crystal's structure and ground state.", "Without spin–orbit coupling, the gap in r²SCAN+rVV10 of a halide of Tl or Pb is typically about 10% too narrow.", "With spin–orbit coupling a gap in r²SCAN+rVV10 is usually too narrow, so it needn't be nearer the real one than the gap without."], "caution": "Some of these results are doubtful; see the notes after them.", "values": {"filled_shells": {"N 2p": {"electrons_per_atom": 3.5, "centre_eV": -8.97, "lower_mark_eV": -10.8, "upper_mark_eV": -5.8}, "H 1s": {"electrons_per_atom": 0.6, "centre_eV": -6.85, "lower_mark_eV": -10.6, "upper_mark_eV": -3.9}, "Pb 6s": {"electrons_per_atom": 2.0, "centre_eV": -6.67, "lower_mark_eV": -8.7, "upper_mark_eV": -1.0}, "Pb 6p": {"electrons_per_atom": 1.6, "centre_eV": -3.18, "lower_mark_eV": -11.4, "upper_mark_eV": -1.7}, "C 2p": {"electrons_per_atom": 2.8, "centre_eV": -5.56, "lower_mark_eV": -10.0, "upper_mark_eV": -1.7}, "I 5p": {"electrons_per_atom": 5.6, "centre_eV": -1.25, "lower_mark_eV": -2.2, "upper_mark_eV": -0.5}}, "shares_within_0.3_eV_of_the_valence_band_top_percent": {"I 5p": 82, "Pb 6s": 12, "C 2p": 3, "H 1s": 1, "the rest": 1}, "shares_within_0.3_eV_of_the_conduction_band_bottom_percent": {"C 2p": 94, "H 1s": 1, "the rest": 4}, "shares_of_the_highest_filled_state_percent": {"I 5p": 80, "Pb 6s": 13, "C 2p": 4, "the rest": 1}, "shares_of_the_lowest_empty_state_percent": {"C 2p": 94, "H 1s": 1, "Pb 6p": 1, "the rest": 4}}, "structure": {"cell": {"a": 8.366, "b": 8.674, "c": 12.772, "alpha": 80.29, "beta": 79.21, "gamma": 62.34}, "sites": [["N", "2i", 0.2342, 0.5469, 0.7481], ["N", "2i", 0.3788, 0.2539, 0.9414], ["H", "2i", 0.147, 0.4923, 0.7846], ["H", "2i", 0.1569, 0.921, 0.4405], ["H", "2i", 0.185, 0.6636, 0.7814], ["H", "2i", 0.1814, 0.8456, 0.6365], ["H", "2i", 0.1766, 0.7033, 0.3314], ["H", "2i", 0.2328, 0.405, 0.3135], ["H", "2i", 0.2419, 0.293, 0.9395], ["H", "2i", 0.2722, 0.2449, 0.7031], ["H", "2i", 0.2972, 0.1071, 0.3926], ["H", "2i", 0.3147, 0.0307, 0.5895], ["H", "2i", 0.3603, 0.5044, 0.9356], ["H", "2i", 0.4017, 0.2249, 0.0209], ["H", "2i", 0.4546, 0.1398, 0.9045], ["H", "2i", 0.4181, 0.663, 0.0969], ["H", "2i", 0.4818, 0.3158, 0.7306], ["H", "2i", 0.5013, 0.5075, 0.7403], ["Pb", "1a", 0, 0, 0], ["C", "2i", 0.18, 0.7914, 0.4768], ["C", "2i", 0.1943, 0.7493, 0.5871], ["C", "2i", 0.1923, 0.6694, 0.416], ["C", "2i", 0.2206, 0.586, 0.6327], ["C", "2i", 0.2238, 0.499, 0.4616], ["C", "2i", 0.2377, 0.4538, 0.5738], ["C", "2i", 0.2438, 0.3705, 0.3985], ["C", "2i", 0.2673, 0.2832, 0.618], ["C", "2i", 0.278, 0.2045, 0.4432], ["C", "2i", 0.2884, 0.1615, 0.5537], ["C", "2i", 0.4262, 0.4323, 0.7732], ["C", "2i", 0.4394, 0.3893, 0.8915], ["I", "2i", 0.0751, 0.6122, 0.1131], ["I", "2i", 0.1868, 0.0536, 0.1791], ["I", "2i", 0.3685, 0.8581, 0.8387]], "relaxed_in": "r²SCAN+rVV10", "starting_structure": "a measured one from the Crystallography Open Database"}, "ground_state": {"method": "r²SCAN+rVV10", "program": "our DFT code", "energy_above_hull_meV_per_atom": 127, "magnetic_order": "none"}, "notes_on_the_results": {"notes": ["What a shell has below the lowest energy that is counted, as in the 2s bands of N, O and F, is left out, so its count can be short. That limit may run through a band here, so the marks and centres of N 2p, H 1s and Pb 6p may depend on it.", "The remaining notes are on the crystal's structure and ground state.", "The ground state's band edges weren't searched for again with spin–orbit coupling, so its gap with that may be too wide."]}, "run_times": {"this_property": ["Our DFT code, r²SCAN+rVV10 single point with density of states (67 atoms, 48 k-points, 320-point k-mesh for the density of states): 6.5 min on 16 vCPUs (Intel Xeon)."]}}